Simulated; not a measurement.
{"formula": "K3Bi5Cu2S10", "space_group": "Pnnm", "property": "refractive index and optical absorption", "method": {"name": "r²SCAN+rVV10 by independent particles, moved to HSE06's gap, without excitons, local fields, phonons or spin–orbit coupling", "program": "dft", "known_error": "In our tests on 54 crystals with direct gaps over 1.2 eV, it missed the refractive index measured below the gap by 3% on average, while Abbe numbers were about a quarter too high, and absorption near the edge was often only half the measured."}, "notes": ["If p, d or f levels of Bi form a band edge, spin–orbit coupling mixes them, which can brighten a weak or forbidden transition, though not one that parity forbids, and can shrink the spread between polarisations.", "The onsets share the error of HSE06's gap. In our tests on 56 compounds of Tl, Pb or Bi, HSE06 without spin–orbit coupling missed the measured gap by 0.5 eV on average, and was usually too wide.", "The remaining notes are on the crystal's structure and ground state.", "The ground state's band edges weren't searched for again with spin–orbit coupling, so its gap with that may be too wide. The ground state's two gaps alone don't show whether spin–orbit coupling has inverted the bands.", "r²SCAN+rVV10 puts Cu's and Ag's filled d levels too high, so such a compound's gap is typically 0.6 to 1.1 eV too narrow, and can close.", "With spin–orbit coupling a gap in r²SCAN+rVV10 is usually too narrow, unless the bands are inverted, so it needn't be nearer the real one than the gap without."], "caution": "Some of these results are doubtful; see the notes after them.", "structure": {"cell": {"a": 14.16, "b": 17.632, "c": 4.017}, "sites": [["K", "2a", 0, 0, 0], ["K", "4g", 0.4745, 0.2472, 0], ["Bi", "2c", 0, 0.5, 0], ["Bi", "4g", 0.2704, 0.6043, 0], ["Bi", "4g", 0.2794, 0.9029, 0], ["Cu", "4g", 0.2159, 0.2534, 0], ["S", "4g", 0.0935, 0.3589, 0], ["S", "4g", 0.1145, 0.1493, 0], ["S", "4g", 0.1994, 0.7652, 0], ["S", "4g", 0.34, 0.4622, 0], ["S", "4g", 0.3762, 0.0552, 0]], "relaxed_in": "r²SCAN+rVV10", "starting_structure": "a measured one from the Crystallography Open Database"}, "values": {"refractive_index_at_long_wavelengths": 2.9, "electronic_permittivity": 8.4, "refractive_index_at_589_nm": 3.26, "refractive_index_at_589_nm_by_polarisation": {"along a": 3.11, "along b": 3.3, "along c": 3.37}, "birefringence_at_long_wavelengths": 0.16, "birefringence_at_589_nm": 0.262, "abbe_number": null, "onset_of_direct_absorption_at_1_per_μm_eV": 1.79, "onset_above_band_gap_eV": 0.21, "onset_of_direct_absorption_at_10_per_μm_eV": 2.92, "direct_absorption_at_589_nm_per_μm": 0.65, "efficiency_of_an_ideal_solar_cell_0.5_μm_thick_by_direct_absorption_percent": 21.0}, "ground_state": {"method": "r²SCAN+rVV10", "program": "dft", "energy_above_hull_meV_per_atom": 4, "magnetic_order": "none"}, "notes_on_the_results": {"notes": ["Every transition is moved up by 0.74 eV, which makes the least direct gap 1.58 eV, as in HSE06. That is also its band gap.", "The transition across r²SCAN+rVV10's least direct gap, at Γ, is forbidden or nearly so: its Kane energy 2|p|²/m is under 0.01 eV. The first transition at that point whose mean Kane energy is 1 eV or more lies 1.26 eV higher.", "Some polarisation reaches 1 per μm at 1.58 eV, and each has done so by 1.81 eV. But they don't all reach it at once until 2.34 eV. By axis, it is first reached at 1.80 eV along a, 1.77 eV along b and 1.58 eV along c.", "Up to 9 eV, the mean ε₂, smoothed by 0.1 eV, has a peak of 15 at 4.2 eV.", "Light of 589 nm lies above the direct gap, so the index there is the real part of a complex one, which we haven't tested and which can change fast with the wavelength. The mean index rises by 0.3165 from 656 to 486 nm, for an Abbe number of 7.2, which doesn't count, since the crystal absorbs at or near those wavelengths.", "Sunlight (AM1.5G) offers 26.2 mA/cm² above the band gap of 1.58 eV, of which a film 500 nm thick on a mirror, with no reflection at its front, absorbs 18.0. With only the radiative loss of a perfect absorber with that gap, a film's efficiency would be 21.0%.", "Spin–orbit coupling, which is left out, narrows the least direct gap by 0.46 eV, and may move the onsets by as much. The absorption at 589 nm could then be much stronger. A solar cell's efficiency could be far from this one."]}, "run_times": {"this_property": ["HSE06 single point with band energies (40 atoms, 6 k-points, bands at 3 k-points): 40 s on 32 vCPUs (AMD EPYC).", "r²SCAN+rVV10 single point with independent-particle optics (40 atoms, 40 k-points, 20-point k-mesh for the optics, 382 bands, k·p interpolation between the k-points): 2.2 min on 16 vCPUs (AMD EPYC).", "r²SCAN+rVV10 single point with independent-particle optics (40 atoms, 40 k-points, 1 k-point for the optics, 59 empty bands): 59 s on 16 vCPUs (AMD EPYC).", "Together these used 72 vCPU-minutes."]}}